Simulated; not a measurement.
{"formula": "Sr8MgGa2", "space_group": "C2/m", "property": "relaxed structure and formation energy", "method": {"name": "r²SCAN", "program": "dft", "known_error": "On alloys and other crystals with few anions or none in our tests, it missed measured formation enthalpies by 0.05 eV per atom and volumes by 1.5% on average. Its competing phases and elements may have used any of our builds. Put on one zero, their energies agreed within 0.13 meV per atom in nine of ten, but about one magnetic run in fifty ended in another state."}, "notes": ["A learned potential took the relaxation's first steps, and DFT finished it. No distortion of lower symmetry was looked for, except any that an order of spins or orbitals brings, so the crystal may be unstable against one.", "The hull is built from a list of measured and predicted phases of these elements, in the same method. Most of those were relaxed by a learned potential and then loosely by DFT, which in a few left the potential's cell as it was.", "The states at the Fermi level are averaged over about 0.1 eV.", "A label such as Sr1 counts that element's sites, in the structure's order.", "The formation energy is relative to fcc Sr (ferromagnetic in r²SCAN, unlike the real metal; the moments lower that metal by about 8 meV per Sr atom), hcp Mg and α-Ga.", "Our list of phases has no other structure of this formula, so none was compared."], "caution": "Some of these results are doubtful; see the notes after them.", "values": {"formation_energy_eV_per_atom": -0.147, "energy_above_hull_meV_per_atom": 56, "cohesive_energy_eV_per_atom": 2.12, "band_gap_eV": 0.0, "states_at_fermi_level_per_eV_per_atom": 0.47, "unenhanced_sommerfeld_coefficient_mJ_per_K2_per_mol_of_atoms": 1.1, "density_g_per_cm3": 3.05, "volume_Å3_per_atom": 42.78, "magnetic_order": "ferrimagnetic", "kind_of_order_is_decided_in_this_method": true, "net_moment_μB_per_formula_unit": 0.05, "dimensions_of_bonding": 3, "is_polar": false, "nearest_neighbours_Å": {"Sr–Ga": 3.32, "Sr–Mg": 3.71}, "neighbours": {"Sr1": "2 Ga at 3.32 Å (141° apart), 1 Mg at 3.71 Å and 8 Sr at 3.99 to 4.34 Å", "Sr2": "2 Ga at 3.38 Å (109° apart), 1 Mg at 3.77 Å and 8 Sr at 3.92 to 4.39 Å", "Sr3": "2 Ga at 3.38 and 3.39 Å (109° apart), 8 Sr at 3.86 to 4.39 Å and 2 Mg at 4.14 and 4.25 Å", "Mg": "12 Sr at 3.71 to 4.25 Å [cuboctahedron]", "Ga": "8 Sr (2 at 3.32, 4 at 3.38 and 2 at 3.39 Å) [square antiprism]"}, "lowest_mixture_of_other_formulas": [{"formula": "Sr", "share_of_atoms": 0.474}, {"formula": "Sr8Ga7", "space_group": "P2_13", "share_of_atoms": 0.39, "formation_energy_eV_per_atom": -0.481, "structure_is_from": "the Materials Project"}, {"formula": "SrMg2", "space_group": "P6_3/mmc", "share_of_atoms": 0.136, "formation_energy_eV_per_atom": -0.111, "structure_is_from": "the Materials Project"}], "energy_above_that_mixture_meV_per_atom": 56}, "structure": {"cell": {"a": 10.231, "b": 15.111, "c": 6.267, "beta": 103.73}, "sites": [["Sr", "4g", 0, 0.2456, 0], ["Sr", "4i", 0.3777, 0, 0.2071], ["Sr", "8j", 0.194, 0.1338, 0.5869], ["Mg", "2a", 0, 0, 0], ["Ga", "4h", 0, 0.3181, 0.5]], "relaxed_in": "r²SCAN", "before_relaxation": {"source": "a calculated one from the Alexandria database", "space_group": "C2/m", "cell": {"a": 10.203, "b": 15.135, "c": 6.31, "beta": 104.95}, "sites": [["Sr", "4g", 0, 0.2429, 0], ["Sr", "4i", 0.3776, 0, 0.2023], ["Sr", "8j", 0.1956, 0.1319, 0.5848], ["Mg", "2a", 0, 0, 0], ["Ga", "4h", 0, 0.3177, 0.5]]}}, "notes_on_the_results": {"notes": ["DFT often gives a metal weak moments that the real one lacks, so this one's may not be real."]}, "run_times": {"relaxation_and_ground_state": ["The learned potential PET-MAD, first guess at the structure, which DFT may not use (11 atoms): 10 s on 4 vCPUs (AMD EPYC).", "r²SCAN single point, 2 runs (11 atoms): 9 s (80 k-points, light settings) and 23 s (24 k-points, spin-polarised) on 4 vCPUs (AMD EPYC).", "r²SCAN single point, 15 runs (spin-polarised, light settings): from 16 s (11 atoms, 80 k-points) to 85 s (22 atoms, 40 k-points) on 16 vCPUs, summing to 12 min.", "r²SCAN relaxation, 4 runs (spin-polarised): from 45 s (11 atoms, 96 k-points, 5 steps) to 2.7 min (22 atoms, 96 k-points, 4 steps) on 16 vCPUs, summing to 6.0 min.", "r²SCAN single point with band energies (11 atoms, 192 k-points, bands at 174 k-points, spin-polarised): 45 s on 16 vCPUs (AMD EPYC).", "Together these used 4.9 vCPU-hours."]}}